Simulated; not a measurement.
{"formula": "ThSi", "space_group": "Pnma", "property": "relaxed structure and ground state", "method": {"name": "BEEF-vdW", "program": "VASP 6.6.1", "in_general": "The crystal is relaxed with density functional theory in VASP, a plane-wave PAW code, using BEEF-vdW, a nonlocal van der Waals functional that was trained on molecules, solids and surfaces, with spin. DFT starts from a learned potential's guess (PET-MAD or PET-OMat) where that lies near the starting structure, and from the starting structure too where the guess goes far. A few collinear magnetic orders are tried wherever a moment survives, and the relaxation keeps the starting symmetry unless such an order lowers it. All this is at 0 K, for perfectly ordered crystals, without zero-point energy, spin–orbit coupling or a Hubbard U. VASP gives the energies, forces and stresses, and our own optimiser moves the atoms and the cell, with the stress corrected for the finite cutoff."}, "notes": ["Thorium has no stable isotope, so this crystal is radioactive."], "structure": {"cell": {"a": 7.98, "b": 4.115, "c": 5.91}, "sites": [["Th", "4c", 0.1799, 0.25, 0.1235], ["Si", "4c", 0.0375, 0.25, 0.6261]], "relaxed_in": "BEEF-vdW", "starting_structure": "a measured one from the Crystallography Open Database", "before_relaxation": {"space_group": "Pnma", "cell": {"a": 7.88, "b": 4.15, "c": 5.89}, "sites": [["Th", "4c", 0.18, 0.25, 0.13], ["Si", "4c", 0.03, 0.25, 0.61]]}}, "values": {"volume_Å3_per_atom": 24.26, "density_g_per_cm3": 8.9, "formation_energy_eV_per_atom": -0.693, "band_gap_eV": 0.0, "magnetic_order": "none"}, "measured": ["Measured at an unlisted temperature: a = 7.880 Å, b = 4.150 Å and c = 5.890 Å (Jacobson et al., Journal of the American Chemical Society 78, 4850, 1956; COD 4124657). The relaxed volume is 0.8% larger. In the measured cell, the relaxed fractional coordinates put every atom within 0.12 Å of its measured place. One Si atom's 2 nearest Si in the measured crystal lie at a mean of 2.49 Å, and in the relaxed one the same atoms lie at a mean of 2.61 Å. Either the calculation or the measurement may be at fault, since published coordinates are often much less sure than the cell."], "notes_on_the_results": {"notes": ["Relaxed ThSi: space group Pnma, 8 atoms in the primitive cell, 24.26 Å³ per atom, 8.90 g/cm³", "Neighbours: Th has 7 Si at 3.05 to 3.21 Å and 6 Th (4 at 3.77 and 2 at 3.82 Å). Si has 2 Si at 2.61 Å (104° apart) and 7 Th at 3.05 to 3.21 Å.", "Formation energy: −0.693 eV per atom, from fcc Th (space group Fm-3m) and Si (space group Fd-3m).", "Magnetism: no moments. No lower state came from starting with parallel spins.", "Band gap (BEEF-vdW): none, so it is a metal. The density of states at the Fermi level, averaged over about 0.1 eV, is 0.67 per eV per atom."]}, "run_times": {"this_calculation": ["VASP, BEEF-vdW single point, 4 runs (8 atoms): from 30 s (120 k-points, light settings) to 67 s (120 k-points, spin-polarised, light settings) on 16 vCPUs, summing to 3.2 min.", "The learned potential PET-OMat, finite-difference Hessian to precondition DFT's relaxation, 2 runs (8 atoms): 7 to 9 s each on 4 vCPUs (Intel Xeon).", "VASP, BEEF-vdW relaxation, 2 runs (8 atoms): 2.2 min (240 k-points, 3 steps) and 3.4 min (96 k-points, 4 steps) on 16 vCPUs.", "VASP, BEEF-vdW single point with band energies (8 atoms, 240 k-points, bands at 135 k-points): 3.9 min on 16 vCPUs (AMD EPYC).", "Together these used 3.4 vCPU-hours."]}}